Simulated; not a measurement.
{"material": "amorphous Hf₃₈Ba₃₇Zr₂₅ oxide", "nominal_atomic_percent": {"Ba": 14.07, "Hf": 14.45, "O": 61.98, "Zr": 9.51}, "how_its_cells_were_made": "The learned potential PET-MAD-S 1.6 cooled 6 melts of about 100 atoms (starting temperature 4400 to 4500 K) at 98 to 99 K/ps, with its pressure corrected to DFT's, to 45% of their starting temperature, and then to 300 K in a few ps. VASP, in r²SCAN+rVV10 without spin, then relaxed each glass's atoms and volume at 0 K. Springs kept the hot anions from pairing. So fast a quench leaves more disorder than a real glass has, and the composition may really crystallise or unmix.", "cells": 6, "density": {"method": "The volume that VASP's r²SCAN+rVV10 gave after the learned potential's quench.", "known_error": "It was 4% from the measured density (root mean square) in 45 oxide glasses and dense films.", "g_per_cm3": 6.6}, "thermal_conductivity": {"method": "Calculated by the harmonic theory of Allen and Feldman, in r²SCAN+rVV10 without spin, by our plane-wave PAW DFT code. That relaxed each cell's atoms again at its volume, to 0.003 eV/Å, and found its force constants by perturbation theory, at 500 eV and Γ. They were interpolated to 4×4×4 wavevectors, with the long-ranged forces of the Born charges. A mode's diffusivity sums its couplings to the others by the heat flux, and we gave that sum's delta function a Gaussian's standard deviation of 0.9 to 0.97 meV, which is four spacings of the lower half of the modes. The modes have Bose–Einstein statistics, and the structure is frozen at every temperature. Anharmonicity, the long free paths of sound waves, any electrons' heat and a film's interfaces are left out.", "known_error": "It usually reads low, and it failed its check on films. For about 55 bulk oxide glasses at room temperature, it gave a median 0.8 of the measured value, and 0.65 to 1.1 for eight in ten. About a quarter of those were measured as diffusivities, which we multiplied by our own heat capacities. For 19 oxide and nitride films the median was 0.8 too, but that range was 0.5 to 1.6, and it predicted the changes between one laboratory's films no better than assuming none. In–Zn and In–Ga–Zn oxides read 0.45 to 0.75, and no oxide of Hf or Zr could be checked. Other temperatures are nearly unchecked, and the cold values can be much lower still, as Si₃N₄'s was at 100 K.", "numerical_tests": "In tests on three to fourteen oxide cells each, other k-points, a higher cutoff or HSE06 moved the value at 300 K by under 2%. Twice the atoms moved Al₂O₃'s by 2%, and SiO₂'s by −1 ± 8%. VASP's force constants, with our own sum, agreed within 3% in two cells.", "cautions": ["Some of these results are doubtful; see the notes after them."], "at_300_k_w_per_m_k": 0.598, "its_standard_error_over_the_cells": 0.007, "by_cell_at_300_k_w_per_m_k": {"1": 0.612, "2": 0.592, "3": 0.622, "4": 0.581, "5": 0.585, "6": 0.595}, "thermal_diffusivity_at_300_k_mm2_per_s": 0.289, "by_temperature_w_per_m_k": {"100 K": 0.333, "150 K": 0.435, "200 K": 0.509, "250 K": 0.561, "300 K": 0.598, "400 K": 0.642, "500 K": 0.666, "600 K": 0.681}, "notes_on_the_results": {"cautions": ["In cells 1 and 2, some interpolated modes away from Γ are imaginary, and are left out."]}}, "minimum_thermal_conductivity": {"method": "Cahill and Pohl's formula, for comparison, with the speeds of sound from Voigt's averages of VASP's r²SCAN+rVV10 elastic constants. For those a learned potential proposed how the ions follow a strain.", "known_error": "For about 75 oxides and nitrides, the value at 300 K was a median 1.0 times the measured one, and 0.7 to 1.6 for eight in ten. Such cells' Young's moduli average about a fifth under the measured ones, so the speeds are probably a tenth low.", "longitudinal_and_transverse_speeds_km_per_s": [4.09, 2.09], "at_300_k_w_per_m_k": 0.68, "at_high_temperature_w_per_m_k": 0.72}, "thermodynamics": {"method": "Our harmonic sums over the same r²SCAN+rVV10 modes of our DFT code, at constant volume.", "known_error": "They weren't checked against measurements. They leave out anharmonicity, expansion, the glass transition and the configurational entropy.", "heat_capacity_j_per_g_k": {"100 K": 0.153, "150 K": 0.213, "200 K": 0.258, "250 K": 0.291, "300 K": 0.314, "400 K": 0.342, "500 K": 0.358, "600 K": 0.368}, "vibrational_entropy_at_300_k_j_per_k_and_mole_of_atoms": 24.2, "zero_point_energy_mev_per_atom": 58.7}, "vibrations": {"method": "Our sums over the same harmonic r²SCAN+rVV10 modes and Allen–Feldman diffusivities of our DFT code, with the cells pooled. A participation ratio is 1 where all atoms share a mode's energy equally.", "known_error": "They weren't checked against measurements. In four cells of various glasses, VASP's wavenumbers agreed within about 5 cm⁻¹ (root mean square). So small a cell describes the lowest band poorly, and overstates a localised mode's participation ratio.", "columns": ["per cent of the modes", "their mean diffusivity in mm²/s", "per cent of the conductivity at 300 K", "their mean participation ratio at Γ", "per cent of the infrared intensity at Γ, by the Born charges of every cell"], "by_wavenumber_per_cm": {"0 to 50": [3.9, 0.603, 10.1, 0.17, 0.3], "50 to 100": [12.3, 0.386, 20.3, 0.23, 1.3], "100 to 150": [11.6, 0.306, 14.9, 0.29, 2.7], "150 to 200": [9.2, 0.233, 8.8, 0.35, 3.4], "200 to 250": [8.1, 0.201, 6.4, 0.33, 4.5], "250 to 300": [7.7, 0.224, 6.5, 0.33, 10.6], "300 to 350": [6.9, 0.268, 6.6, 0.32, 15.7], "350 to 400": [6.5, 0.28, 6.0, 0.28, 13.3], "400 to 450": [6.4, 0.283, 5.6, 0.28, 13.0], "450 to 500": [6.1, 0.252, 4.4, 0.24, 10.1], "500 to 550": [6.0, 0.258, 4.0, 0.24, 9.7], "550 to 600": [4.7, 0.245, 2.7, 0.22, 7.6], "600 to 650": [2.8, 0.242, 1.5, 0.2, 3.0], "650 to 700": [2.9, 0.211, 1.2, 0.21, 1.7], "700 to 750": [3.1, 0.146, 0.8, 0.16, 1.9], "750 to 800": [1.6, 0.082, 0.2, 0.09, 1.1], "800 to 850": [0.3, 0.024, 0.0, 0.07, 0.2]}}, "dielectric_response": {"method": "Perturbation theory in r²SCAN+rVV10 by our DFT code, on a shifted 2×2×2 mesh, with the ions' part from the harmonic modes at Γ. One soft mode can dominate that part in a cell, so these are medians over every cell.", "known_error": "These weren't themselves checked against measurements. In 356 oxide cells both constants were a median 2% above those of a method in VASP, whose static constant erred by about 25% against measured oxides. That one was 1.6 to 1.8 times too high for five of nine films with much La or Zr, and only 0.4 to 0.6 of the four highest measured constants, those of Nb₂O₅, SrTa₂O₆, LaLuO₃ and a bismuth borate.", "electronic_dielectric_constant": 3.83, "static_dielectric_constant": 17.5, "mean_born_charges_e": {"Ba": 2.78, "Hf": 4.53, "O": -2.41, "Zr": 4.72}}, "run_times": ["r²SCAN+rVV10 relaxation, perturbation theory with a field and Allen–Feldman sums in our DFT code, 6 runs (97 to 100 atoms): 706 to 966 s each on 16 vCPUs (AMD EPYC)."]}